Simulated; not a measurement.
{"material": "Ni(001) on Ga₂O₃(0001) (corundum structure)", "family": "metal films on oxides and halides", "design": {"metal": "Ni(001)", "substrate": "alpha-Ga2O3(0001)"}, "interface": "Ni(001) on Ga₂O₃(0001) (corundum structure)", "metal_structure": "fcc", "model": "A clean film on a clean face, at 0 K. It is strained to a common cell with at least six of its atoms to a layer, and never to a smaller one or a multiple of that, even where the two lattices match, so it usually meets the face at many different sites. The work of adhesion is the work to part them, or twice the metal's surface energy if that is less. The contact angle follows from it by the Young–Dupré equation.", "method": "r²SCAN+rVV10 with PAW at 450 eV, in the DFT code. The learned potential PET-MAD searched for the face's reconstruction and the film's placing, and DFT relaxed the lowest that it found, with the ceramic's lower half held and the film's outer layers rigid. There is no dipole correction. Each material's crystal and surface energy, and an insulator's band edges, were calculated once beforehand, and aren't among this design's timed runs.", "check_against_measurements": {"summary": "The work of adhesion was compared with published wetting, mostly read at second hand (Harding 1970, Ogino 1973, Li 1992, Gladkikh 2015, and others). Nearly all is of liquid drops, whose works were divided by 0.78, the median ratio of the liquids' measured tensions to the calculated surface energies. On 46 pairs, changes were 0.73 J/m² off, against 0.84 for predicting none, but changes of substrate alone were no better than predicting none, and Fe, Co and Ni on silica came out about 1 J/m² too low. So the least change is supported only for a change of metal. A single contact angle, fitted to all pairs, does better, at 0.60. Pairs that reacted in the laboratory were left out, though some are allowed here, such as Ti on MgO. The angle was not scored, and the height and the barrier are unchecked. Three pairs that were found later, on Y₂O₃ and BaTiO₃, were missed by 0.4 to 0.6 J/m², and leave those figures nearly as they are. Only 16 of the listed crystals were compared, so the rest are unchecked, as are films of Sb, Bi and compounds.", "properties": {"work of adhesion": {"bar": "missed, with an error in a change of 0.73 J/m² where at most 0.45 was allowed, and 73% of signs right where 80% were needed", "least_change_taken_as_resolved": "0.8 J/m²"}}, "failed": {"a work of adhesion's change between two substrates": "an error in a change of 0.68 J/m², against a bar of 0.45 and 0.60 for predicting no change"}}, "warnings": ["The pair was screened for reactions by a potential with no spin, which can miss this metal's."], "work_of_adhesion_J_per_m2": 1.88, "work_to_part_J_per_m2": 1.88, "work_to_part_before_sides_relax_J_per_m2": 2.66, "work_to_part_by_PET_MAD_J_per_m2": 1.45, "given_back_as_sides_relax_J_per_m2": {"film": 0.32, "ceramic": 0.45}, "contact_angle_degrees": 111, "metal_surface_energy_J_per_m2": 2.91, "ceramic_surface_energy_mean_of_both_faces_J_per_m2": 1.48, "first_layer_above_highest_ceramic_atom_angstrom": 1.73, "first_layer_to_nearest_ceramic_atom": {"Ni–Ga": {"least_angstrom": 2.26, "mean_angstrom": 2.52, "film_atoms": 14, "film_atoms_near_the_least": 11, "near_means_within_angstrom": 0.35}, "Ni–O": {"least_angstrom": 2.1, "mean_angstrom": 2.38, "film_atoms": 14, "film_atoms_near_the_least": 9, "near_means_within_angstrom": 0.35}}, "in_the_top_angstrom_of_a_cell_of_the_bare_face": "2 Ga and 3 O", "area_angstrom2": 85.7, "film_principal_strains": [0.0147, 0.0043], "angle_as_laid_between_film_shortest_in_plane_bond_and_face_shortest_repeat_degrees": 0.0, "k_mesh": [5, 2, 1], "electron_barrier_with_HSE06_edges_eV": 1.38, "ceramic_HSE06_gap_on_its_mesh_eV": 4.76, "barrier_range_over_the_middle_atoms_eV": 0.43, "barrier_definition": "The bulk's HSE06 conduction edge, lined up on the electrostatic potential at the slab's middle atoms, less the slab's r²SCAN+rVV10 Fermi level. The range is the span of those atoms' line-ups. That span is between single sites of a thin, relaxed slab, and isn't the mean's error. In 173 test designs the innermost atoms alone moved the mean by at most about 0.25 eV.", "bulk_HSE06_and_r2SCAN_edges_seconds_on_16_CPUs": 32, "structure_relaxed_by_PET_MAD": {"cell_angstrom": [[4.974, 0.0, 0.0], [0.0, 17.232, 0.0], [0.0, 0.0, 25.229]], "elements": ["Ga", "Ga", "Ga", "Ga", "O", "O", "O", "O", "O", "O", "O", "O", "O", "O", "O", "O", "Ga", "Ga", "Ga", "Ga", "Ga", "Ga", "Ga", "Ga", "O", "O", "O", "O", "O", "O", "O", "O", "O", "O", "O", "O", "Ga", "Ga", "Ga", "Ga", "Ga", "Ga", "Ga", "Ga", "O", "O", "O", "O", "O", "O", "O", "O", "O", "O", "O", "O", "Ga", "Ga", "Ga", "Ga", "Ga", "Ga", "Ga", "Ga", "O", "O", "O", "O", "O", "O", "O", "O", "O", "O", "O", "O", "Ga", "Ga", "Ga", "Ga", "Ni", "Ni", "Ni", "Ni", "Ni", "Ni", "Ni", "Ni", "Ni", "Ni", "Ni", "Ni", "Ni", "Ni", "Ni", "Ni", "Ni", "Ni", "Ni", "Ni", "Ni", "Ni", "Ni", "Ni", "Ni", "Ni", "Ni", "Ni", "Ni", "Ni", "Ni", "Ni", "Ni", "Ni", "Ni", "Ni", "Ni", "Ni", "Ni", "Ni", "Ni", "Ni", "Ni", "Ni", "Ni", "Ni", "Ni", "Ni", "Ni", "Ni", "Ni", "Ni", "Ni", "Ni", "Ni", "Ni"], "positions_angstrom": [[4.972, 2.869, 5.5], [2.485, 7.177, 5.5], [4.972, 11.486, 5.5], [2.485, 15.794, 5.5], [4.035, 1.371, 5.609], [1.548, 5.679, 5.609], [4.035, 9.987, 5.609], [1.548, 14.295, 5.609], [1.764, 2.808, 5.609], [4.252, 7.116, 5.609], [1.764, 11.424, 5.609], [4.252, 15.732, 5.609], [1.656, 0.123, 5.609], [4.143, 4.431, 5.609], [1.656, 8.739, 5.609], [4.143, 13.047, 5.609], [4.973, 17.23, 6.5], [2.485, 4.306, 6.5], [4.973, 8.614, 6.5], [2.485, 12.922, 6.5], [2.486, 1.434, 6.855], [4.973, 5.742, 6.855], [2.486, 10.05, 6.855], [4.973, 14.358, 6.855], [3.435, 0.001, 7.846], [0.948, 4.309, 7.846], [3.435, 8.617, 7.846], [0.948, 12.925, 7.846], [3.254, 2.973, 7.846], [0.767, 7.281, 7.846], [3.254, 11.589, 7.846], [0.767, 15.897, 7.846], [0.77, 1.33, 7.846], [3.257, 5.638, 7.846], [0.77, 9.946, 7.846], [3.257, 14.254, 7.846], [0.0, 2.872, 8.686], [2.487, 7.18, 8.686], [0.0, 11.488, 8.686], [2.487, 15.796, 8.686], [0.006, -0.01, 9.251], [2.49, 4.308, 9.255], [-0.001, 8.626, 9.248], [2.484, 12.925, 9.24], [1.545, 2.871, 10.15], [4.045, 7.183, 10.154], [1.536, 11.492, 10.096], [4.016, 15.789, 10.129], [4.204, 4.209, 10.176], [1.731, 8.493, 10.122], [4.194, 12.82, 10.118], [1.727, 17.142, 10.136], [4.216, 1.537, 10.148], [1.731, 5.842, 10.157], [4.18, 10.165, 10.12], [1.733, 14.476, 10.095], [2.497, 1.413, 11.075], [4.993, 5.754, 11.095], [2.473, 10.076, 11.052], [4.984, 14.354, 11.041], [4.988, 2.866, 11.448], [2.508, 7.211, 11.436], [4.954, 11.506, 11.421], [2.493, 15.751, 11.44], [0.95, 1.517, 12.42], [3.44, 5.88, 12.435], [0.95, 10.136, 12.266], [3.41, 14.399, 12.441], [3.202, -0.006, 12.423], [0.734, 4.353, 12.423], [3.214, 8.716, 12.401], [0.701, 13.005, 12.296], [3.345, 2.678, 12.422], [0.87, 7.043, 12.419], [3.345, 11.381, 12.444], [0.825, 15.638, 12.295], [5.006, 17.19, 12.82], [2.545, 4.305, 12.836], [5.016, 8.654, 12.816], [2.391, 12.909, 12.918], [5.904, 14.169, 14.585], [5.92, 11.633, 14.658], [5.823, 9.234, 14.852], [5.988, 6.803, 14.437], [5.741, 4.3, 14.499], [5.988, 1.776, 14.441], [5.825, 16.58, 14.847], [8.454, 14.369, 14.451], [8.449, 11.445, 14.462], [8.206, 9.024, 14.455], [8.486, 6.578, 14.438], [8.323, 4.287, 14.928], [8.461, 1.998, 14.423], [8.213, 16.794, 14.482], [7.154, 15.349, 16.293], [7.169, 12.913, 16.221], [7.162, 10.452, 16.307], [7.126, 7.941, 16.297], [7.06, 5.564, 16.297], [7.059, 3.018, 16.297], [7.12, 0.639, 16.305], [4.582, 15.353, 16.321], [4.624, 12.911, 16.225], [4.581, 10.457, 16.329], [4.572, 7.934, 16.265], [4.672, 5.553, 16.315], [4.673, 3.023, 16.306], [4.572, 0.648, 16.266], [5.866, 14.136, 17.996], [5.866, 11.675, 17.996], [5.866, 9.213, 17.996], [5.866, 6.751, 17.996], [5.866, 4.289, 17.996], [5.866, 1.828, 17.996], [5.866, 16.598, 17.996], [8.353, 14.136, 17.996], [8.353, 11.675, 17.996], [8.353, 9.213, 17.996], [8.353, 6.751, 17.996], [8.353, 4.289, 17.996], [8.353, 1.828, 17.996], [8.353, 16.598, 17.996], [7.11, 15.367, 19.729], [7.11, 12.906, 19.729], [7.11, 10.444, 19.729], [7.11, 7.982, 19.729], [7.11, 5.52, 19.729], [7.11, 3.059, 19.729], [7.11, 0.597, 19.729], [4.622, 15.367, 19.729], [4.622, 12.906, 19.729], [4.622, 10.444, 19.729], [4.622, 7.982, 19.729], [4.622, 5.52, 19.729], [4.622, 3.059, 19.729], [4.622, 0.597, 19.729]]}, "structure_relaxed_by_DFT": {"cell_angstrom": [[4.974, 0.0, 0.0], [0.0, 17.232, 0.0], [0.0, 0.0, 25.229]], "elements": ["Ga", "Ga", "Ga", "Ga", "O", "O", "O", "O", "O", "O", "O", "O", "O", "O", "O", "O", "Ga", "Ga", "Ga", "Ga", "Ga", "Ga", "Ga", "Ga", "O", "O", "O", "O", "O", "O", "O", "O", "O", "O", "O", "O", "Ga", "Ga", "Ga", "Ga", "Ga", "Ga", "Ga", "Ga", "O", "O", "O", "O", "O", "O", "O", "O", "O", "O", "O", "O", "Ga", "Ga", "Ga", "Ga", "Ga", "Ga", "Ga", "Ga", "O", "O", "O", "O", "O", "O", "O", "O", "O", "O", "O", "O", "Ga", "Ga", "Ga", "Ga", "Ni", "Ni", "Ni", "Ni", "Ni", "Ni", "Ni", "Ni", "Ni", "Ni", "Ni", "Ni", "Ni", "Ni", "Ni", "Ni", "Ni", "Ni", "Ni", "Ni", "Ni", "Ni", "Ni", "Ni", "Ni", "Ni", "Ni", "Ni", "Ni", "Ni", "Ni", "Ni", "Ni", "Ni", "Ni", "Ni", "Ni", "Ni", "Ni", "Ni", "Ni", "Ni", "Ni", "Ni", "Ni", "Ni", "Ni", "Ni", "Ni", "Ni", "Ni", "Ni", "Ni", "Ni", "Ni", "Ni"], "positions_angstrom": [[4.972, 2.869, 5.5], [2.485, 7.177, 5.5], [4.972, 11.486, 5.5], [2.485, 15.794, 5.5], [4.035, 1.371, 5.609], [1.548, 5.679, 5.609], [4.035, 9.987, 5.609], [1.548, 14.295, 5.609], [1.764, 2.808, 5.609], [4.252, 7.116, 5.609], [1.764, 11.424, 5.609], [4.252, 15.732, 5.609], [1.656, 0.123, 5.609], [4.143, 4.431, 5.609], [1.656, 8.739, 5.609], [4.143, 13.047, 5.609], [4.973, 17.23, 6.5], [2.485, 4.306, 6.5], [4.973, 8.614, 6.5], [2.485, 12.922, 6.5], [2.486, 1.434, 6.855], [4.973, 5.742, 6.855], [2.486, 10.05, 6.855], [4.973, 14.358, 6.855], [3.435, 0.001, 7.846], [0.948, 4.309, 7.846], [3.435, 8.617, 7.846], [0.948, 12.925, 7.846], [3.254, 2.973, 7.846], [0.767, 7.281, 7.846], [3.254, 11.589, 7.846], [0.767, 15.897, 7.846], [0.77, 1.33, 7.846], [3.257, 5.638, 7.846], [0.77, 9.946, 7.846], [3.257, 14.254, 7.846], [0.0, 2.872, 8.686], [2.487, 7.18, 8.686], [0.0, 11.488, 8.686], [2.487, 15.796, 8.686], [0.007, -0.007, 9.267], [2.492, 4.308, 9.274], [0.001, 8.624, 9.265], [2.48, 12.924, 9.25], [1.546, 2.865, 10.12], [4.043, 7.178, 10.123], [1.536, 11.485, 10.074], [4.011, 15.788, 10.097], [4.212, 4.208, 10.15], [1.735, 8.498, 10.098], [4.198, 12.82, 10.084], [1.732, 17.142, 10.109], [4.214, 1.54, 10.119], [1.729, 5.846, 10.125], [4.177, 10.167, 10.09], [1.725, 14.476, 10.071], [2.501, 1.41, 11.077], [4.998, 5.751, 11.098], [2.478, 10.074, 11.061], [4.971, 14.356, 11.031], [4.998, 2.868, 11.436], [2.51, 7.214, 11.421], [4.949, 11.498, 11.401], [2.491, 15.758, 11.43], [0.952, 1.51, 12.377], [3.445, 5.875, 12.388], [0.941, 10.129, 12.235], [3.412, 14.389, 12.378], [3.213, 0.001, 12.386], [0.752, 4.354, 12.388], [3.223, 8.716, 12.363], [0.692, 13.0, 12.257], [3.346, 2.682, 12.376], [0.869, 7.043, 12.373], [3.331, 11.386, 12.388], [0.818, 15.641, 12.252], [5.011, 17.185, 12.827], [2.556, 4.306, 12.851], [5.019, 8.649, 12.821], [2.386, 12.911, 12.869], [5.917, 14.165, 14.601], [5.918, 11.651, 14.684], [5.827, 9.242, 14.874], [5.933, 6.833, 14.46], [5.758, 4.298, 14.549], [5.922, 1.752, 14.465], [5.836, 16.579, 14.88], [8.412, 14.31, 14.476], [8.408, 11.503, 14.491], [8.246, 9.078, 14.514], [8.435, 6.56, 14.434], [8.314, 4.286, 14.974], [8.41, 2.015, 14.398], [8.265, 16.728, 14.557], [7.134, 15.345, 16.335], [7.145, 12.913, 16.253], [7.143, 10.458, 16.343], [7.122, 7.941, 16.318], [7.043, 5.571, 16.324], [7.039, 3.013, 16.322], [7.12, 0.644, 16.325], [4.57, 15.35, 16.341], [4.617, 12.912, 16.255], [4.567, 10.463, 16.349], [4.574, 7.941, 16.296], [4.655, 5.561, 16.34], [4.654, 3.017, 16.331], [4.576, 0.647, 16.299], [5.855, 14.138, 18.052], [5.855, 11.676, 18.052], [5.855, 9.215, 18.052], [5.855, 6.753, 18.052], [5.855, 4.291, 18.052], [5.855, 1.83, 18.052], [5.855, 16.6, 18.052], [8.342, 14.138, 18.052], [8.342, 11.676, 18.052], [8.342, 9.215, 18.052], [8.342, 6.753, 18.052], [8.342, 4.291, 18.052], [8.342, 1.83, 18.052], [8.342, 16.6, 18.052], [7.099, 15.369, 19.785], [7.099, 12.907, 19.785], [7.099, 10.446, 19.785], [7.099, 7.984, 19.785], [7.099, 5.522, 19.785], [7.099, 3.06, 19.785], [7.099, 0.599, 19.785], [4.612, 15.369, 19.785], [4.612, 12.907, 19.785], [4.612, 10.446, 19.785], [4.612, 7.984, 19.785], [4.612, 5.522, 19.785], [4.612, 3.06, 19.785], [4.612, 0.599, 19.785]]}, "notes_on_the_results": {"warnings": ["The ceramic's top, from which the height is taken, is at its highest Ga, and 0.43 Å above the bare face's. Of the atoms in its outer 1 Å, 4 of 8 Ga have risen by 0.39 to 0.43 Å and 1 of 12 O has sunk by 0.10 Å. The rest have kept their heights within 0.1 Å."]}, "run_times": ["search of a film's placings with PET-MAD (136 atoms): 92 s on 16 vCPUs (Intel Xeon).", "r²SCAN+rVV10 relaxation of a slab (136 atoms): 881 s on 60 vCPUs (Intel Xeon).", "r²SCAN+rVV10 relaxation of a slab, 4 runs (56 to 80 atoms): 94 to 1,481 s each on 16 vCPUs (AMD EPYC).", "r²SCAN+rVV10 levels of a slab (136 atoms): 166 s on 60 vCPUs (Intel Xeon)."]}